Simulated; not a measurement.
{"formula": "BiSn4Se5", "space_group": "I4", "property": "orbital make-up of the electronic states", "method": {"name": "r²SCAN+rVV10, with Löwdin's projections of the states", "program": "our DFT code", "known_error": "In our tests on 61 crystals, our DFT code and VASP agreed within 0.05 eV on a centre and 1 point on a share nine times in ten, but another choice of orbitals often changes a share by 10 to 60% of itself, and typically moves a centre by 0.1 eV, or by 0.3 for an early metal's d and 0.7 for a metal's p."}, "notes": ["Our DFT code projects the states on free atoms' orbitals, made orthogonal by Löwdin's method, and our own script averages over energy, so counts and shares are approximate.", "A shell's centre is the mean energy of the middle 80% of its filled states, over all its element's atoms, and its marks are the means around their 10% and 90% points. Its count includes its share of the bonds, so a formally empty shell has one too.", "Energies are from the Fermi level, and states are counted down to −17 eV. A shell may have gaps between its marks, so its centre is a mean and needn't be a level. Weight in a distant band can pull a mark far out, and the centre too.", "Densities of states are of both spins, and are converged to about 5%, except beside narrow peaks and in dips. Those at the Fermi level are averaged over about 0.1 eV, so beside a steep edge they take in its tail.", "The rest of the states lies in shells that aren't named, such as most elements' outer s, or in no orbital, as between the atoms.", "These states are calculated without spin–orbit coupling, which would split Bi 6p, Se 4p and Sn 5p."], "values": {"filled_shells": {"Bi 6s": {"electrons_per_atom": 2.0, "centre_eV": -11.42, "lower_mark_eV": -14.2, "upper_mark_eV": -6.0}, "Bi 6p": {"electrons_per_atom": 2.5, "centre_eV": -4.08, "lower_mark_eV": null, "upper_mark_eV": -0.5}, "Sn 5s": {"electrons_per_atom": 1.9, "centre_eV": -6.78, "lower_mark_eV": -9.6, "upper_mark_eV": -1.7}, "Sn 5p": {"electrons_per_atom": 1.8, "centre_eV": null, "lower_mark_eV": null, "upper_mark_eV": -1.6}, "Se 4p": {"electrons_per_atom": 4.5, "centre_eV": -4.02, "lower_mark_eV": -7.3, "upper_mark_eV": -1.9}}, "states_at_the_fermi_level_per_eV_per_atom": 0.3, "mean_states_per_eV_per_atom_in_ranges_from_the_fermi_level": {"−1.5 to 0 eV": 0.19, "−0.3 to 0 eV": 0.18, "0 to 0.3 eV": 0.35, "0 to 1.5 eV": 0.54}, "shares_at_the_fermi_level_percent": {"Sn 5p": 45, "Bi 6p": 26, "Se 4p": 12, "Sn 5s": 3, "the rest": 14}, "states_at_the_fermi_level_per_eV_per_atom_of_its_element": {"Bi 6s": 0.01, "Bi 6p": 0.77, "Sn 5s": 0.021, "Sn 5p": 0.33, "Se 4p": 0.071}}, "structure": {"cell": {"a": 9.46, "c": 6.124}, "sites": [["Bi", "2a", 0, 0, 0], ["Sn", "8c", 0.1017, 0.2975, 0.5064], ["Se", "2a", 0, 0, 0.4863], ["Se", "8c", 0.1003, 0.2983, 0.0418]], "relaxed_in": "r²SCAN+rVV10", "starting_structure": "a calculated one from the Alexandria database"}, "ground_state": {"method": "r²SCAN+rVV10", "program": "our DFT code", "energy_above_hull_meV_per_atom": 85, "magnetic_order": "none"}, "notes_on_the_results": {"notes": ["Part of Sn 5p lies far down, among the s bands, which pull its lower mark down to −13.2 eV, and can pull its centre too, which comes out at −4.90 eV, so neither is given as a value.", "Part of Bi 6p lies far down, among the s bands, which pull its lower mark down to −10.2 eV, so that isn't given as a value.", "Within 1.5 eV of the Fermi level the density of states, per eV and atom and averaged over about 0.1 eV, is highest (0.65) at +1.20 eV. Within 1.5 eV of the Fermi level it is lowest (0.014) at −0.75 eV."]}, "run_times": {"this_property": ["Our DFT code, r²SCAN+rVV10 single point with density of states (10 atoms, 7×7×7 k-mesh, 13×13×13 k-mesh for the density of states): 75 s on 16 vCPUs (AMD EPYC)."]}}